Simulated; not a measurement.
{"formula": "YB", "space_group": "Cmcm", "property": "electron–phonon coupling and superconductivity", "method": {"name": "Harmonic phonons and their coupling to the electrons by linear response in r²SCAN, without spin–orbit coupling, and then the isotropic Eliashberg equations, with an assumed μ* of 0.13, the conventional value (arXiv:cond-mat/9604124), which we take at the phonons' root mean square energy", "program": "dft", "known_error": "In our tests on 39 superconductors it gave 0.3 to 5.5 times the measured transition temperature, and typically 1.3 times, on 20 its λ was typically 1.5 times the value inferred from experiment, and a few metals that hardly superconduct, or don't, got transitions of up to 12 K."}, "notes": ["The mesh of phonons stands for a supercell 13 Å wide. The electrons' smearing of 0.4 eV, with which the phonons were calculated, can hide a weak charge-density wave. For the sums over the Fermi surface, the phonons and their coupling were interpolated onto a much denser mesh.", "With an eighth of the points on the mesh for the Fermi surface, λ comes out within 1%, and the transition within 0.1 K. The full mesh's density of states is within 3% of the converged one. The phonons' own mesh wasn't refined. At q = (0, 1, 0), q = (0, 1, 0.5), q = (0.5, 0.5, 0) and q = (0.5, 0.5, 0.5) in the reciprocal axes of the cell that is given, where a distortion would double the primitive cell, the phonons are merely interpolated, so an instability there could be missed.", "Our own script gets the gap at 0 K, which is Δ and not 2Δ, from the isotropic transition by Mitrović's fit, the coherence length from that gap, and the penetration depth from λ and the plasma energy, as means over directions for a crystal without defects."], "structure": {"cell": {"a": 3.553, "b": 12.916, "c": 3.187}, "sites": [["Y", "4c", 0, 0.1254, 0.25], ["B", "4c", 0, 0.477, 0.25]], "relaxed_in": "r²SCAN+rVV10", "starting_structure": "a calculated one from the Alexandria database"}, "values": {"electron_phonon_coupling_lambda": 0.43, "lambda_by_the_element_that_moves": {"Y": 0.28, "B": 0.16}, "three_lowest_branches_share_of_lambda_percent": 33, "most_strongly_coupled_share_of_the_zone_that_gives_half_of_lambda_percent": 43, "superconducting_temperature_K": 0.77, "superconducting_temperature_at_other_mu_star_K": {"0.10": 1.6, "0.16": 0.32}, "superconducting_temperature_anisotropic_K": 1.2, "superconducting_temperature_by_mcmillans_formula_K": 0.96, "superconducting_temperature_by_allen_and_dynes_formula_K": 0.97, "superconducting_gap_meV": 0.12, "gap_spread_percent": 100, "london_penetration_depth_nm": 52, "coherence_length_nm": 620, "sommerfeld_coefficient_with_phonon_enhancement_mJ_per_K2_per_mol_of_formula_units": 4.0, "states_of_both_spins_at_fermi_level_per_eV_per_atom": 0.59, "plasma_energy_eV": 4.5, "root_mean_square_fermi_speed_1e6_m_per_s": 0.5, "coupling_weighted_logarithmic_mean_phonon_energy_meV": 25, "coupling_weighted_root_mean_square_phonon_energy_meV": 39, "lambda_times_mean_square_phonon_energy_meV2": 680, "phonon_energy_below_which_half_of_lambda_lies_meV": 19, "highest_phonon_energy_meV": 120}, "ground_state": {"method": "r²SCAN+rVV10", "program": "dft", "energy_above_hull_meV_per_atom": 28, "magnetic_order": "none"}, "notes_on_the_results": {"notes": ["The values aren't for the structure given, but for the one to which it relaxes again in r²SCAN without dispersion forces, where its volume is 1.1% larger.", "The anisotropic transition temperature is from equations that let the gap vary over the Fermi surface, and follow the density of states away from the Fermi level. At a quarter of that temperature, the middle 90% of the states at the Fermi level have gaps of 0.08 to 0.24 meV, a spread of 104% of their mean."]}, "run_times": {"this_property": ["r²SCAN single point (4 atoms, 128 k-points): 2 s on 4 vCPUs (Intel Xeon 6975P-C).", "r²SCAN relaxation, 2 runs (4 atoms): 9 s (512 k-points, 6 steps) and 51 s (2,750 k-points, 5 steps) on 4 vCPUs (Intel Xeon).", "r²SCAN DFPT electron–phonon coupling with its ground state, Boltzmann resistivity and Eliashberg equations (4 atoms, 540 k-points, 20-point q-mesh, 10,240-point fine k- and q-mesh): 57 min on 16 vCPUs (AMD EPYC).", "Together these used 15 vCPU-hours."]}}